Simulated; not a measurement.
{"formula": "WO2", "space_group": "P2_1/c", "property": "surface energy and band edges", "of": {"face": "(0 1 1)", "termination": "O, with O at 0.18 Å and W4O4 at 1.55 Å beneath it as cut"}, "method": {"name": "r²SCAN+U (U = 3 eV on W) on a slab", "program": "dft", "known_error": "Magnets with a gap are untested, and on ten faces of other crystals ionisation energies were on average 0.8 eV too low in r²SCAN and 0.4 eV off in HSE06, and up to 1.7 and 1.1 too low. No slab in those tests had a U."}, "notes": ["The slab was started in the crystal's magnetic order, and no other was tried at the face.", "The band edges are the crystal's own, and leave out the face's states in the gap.", "The moments are sizes, for each element's outermost atoms, however deep those lie. Each is within a sphere whose radius is about 0.4 of its atom's shortest bond, so a change in that bond at the face changes the value by that alone.", "The cut breaks 10.1 W–O (1.99 to 2.00 Å) bonds per nm², for the two new faces together.", "The slab is bare and stoichiometric. A learned potential (PET-OMat) chose its cut and starting positions, from which r²SCAN+U relaxed it, with its middle held. A reconstruction may have been missed.", "The values leave out spin–orbit coupling.", "The remaining notes are on the crystal's structure and ground state.", "A real form can lie above another if it is made at high pressure or temperature. DFT can also misrank two forms, as r²SCAN puts rutile above anatase, and hcp Co above bcc.", "The gap in r²SCAN+U may be too narrow, but a U on Mo or W can also open a gap in a crystal that is really a metal.", "The magnetic orders were compared without spin–orbit coupling, which is strong on W, and can change which is lowest.", "r²SCAN+U can choose the wrong magnetic order, or give one to a crystal that really has none.", "A U can give moments to a compound with one d electron that really has none, as it does the metal SrVO₃, and VO₂, whose ions really pair."], "caution": "Some of these results are doubtful; see the notes after them.", "values": {"surface_energy_J_per_m2": 1.65, "ionisation_energy_eV": 5.22, "electron_affinity_eV": 4.43, "gap_at_face_eV": 0.55, "filled_surface_states_above_valence_top_eV": 0.25, "tensile_surface_stress_averaged_over_directions_N_per_m": -2.5, "outer_atoms_move_out_from_slab_middle_A": {"O": -0.16}, "moment_within_spheres_of_topmost_atoms_μB": {"W": {"least": 0.33, "greatest": 1.08}}, "their_moment_within_spheres_in_the_crystal_μB": {"W": 0.7}}, "structure": {"cell": {"a": 5.747, "b": 4.896, "c": 5.686, "beta": 121.09}, "sites": [["W", "4e", 0.2359, 0.0082, 0.0148], ["O", "4e", 0.1076, 0.7168, 0.7311], ["O", "4e", 0.3938, 0.1987, 0.8015]], "relaxed_in": "r²SCAN+U (U = 3 eV on W)", "starting_structure": "a calculated one from the Open Quantum Materials Database", "slab": {"atoms": 144, "thickness_A": 20.7, "surface_cell": {"a": 7.5, "b": 11.0, "gamma": 105.9}}}, "ground_state": {"method": "r²SCAN+U", "program": "dft", "energy_above_hull_meV_per_atom": 10, "magnetic_order": "antiferromagnetic", "kind_of_order_is_decided_in_this_method": false}, "notes_on_the_results": {"notes": ["A calculation of the band edges in HSE06 failed.", "The surface stress isn't converged with thickness: a thinner slab gives -2.0 N/m.", "In the slab's middle, the orbitals that have a U started from the crystal's own filling. Near its faces they went on from a thinner slab's, which had started from that too. The free atoms were slightly shaken. Some or all of the outer W ions ended in another filling than the crystal's. The outer ions' other fillings weren't searched, and one may lie lower.", "The remaining notes are on the crystal's structure and ground state.", "The crystal lies 10 meV per atom above another structure of this formula, one from the Materials Project in space group P4_2/mnm.", "One compound that might be among its lowest competing phases, W₈O₂₁ (from the Materials Project, space group Pbam, with 116 atoms in its primitive cell), went uncalculated, so the energy above the hull may be too low.", "The lowest calculated mixture of competing phases rests on the fitted energy of W, with which that metal's compounds are usually off by 0.1 eV for each of its atoms, and seldom by over 0.3. Alloys and other metal-rich compounds of W are left out in r²SCAN+U, and one of them might lower the mixture.", "The magnetic order is undecided, since a last start reached a state below the one that is given, and no other orders were tried there.", "Relaxed from the opposed order's symmetrised structure, with the net moment held at 8 μB in the primitive cell, the crystal reaches a state with parallel spins that lies 29 meV per W below the state that is given.", "A U works against bonds between atoms of Mo or W, and favours moments in their place: in our tests with r²SCAN, it removed the pairs of MoO₂'s measured structure, and took the real La₂Mo₂O₇ from 9 to 67 meV per atom above the hull. This crystal has such bonds, so its energy above the hull is probably too high. Here such atoms have moments and lie near enough to bond, so those moments, the structure and any gap may be false."]}, "run_times": {"this_property": ["The learned potential PET-OMat, first guess at the structure, which DFT may not use (24 atoms): 9 s on 4 vCPUs (Intel Xeon).", "The learned potential PET-OMat, screening and relaxations of candidate slabs, 4 runs: from 80 s (at most 96 atoms, 1 face) to 5.7 min (at most 200 atoms, 3 faces) on 16 vCPUs, summing to 14 min.", "r²SCAN+U relaxation in a fixed cell, 9 runs (spin-polarised): from 1.8 min (24 atoms, 120 k-points, 6 steps) to 30 min (144 atoms, 9 k-points, cell with vacuum, 9 steps) on 16 vCPUs (Intel Xeon), summing to 98 min.", "r²SCAN+U single point, 12 runs (spin-polarised): from 15 s (24 atoms, 120 k-points) to 11 min (144 atoms, 12 k-points, cell with vacuum) on 16 vCPUs, summing to 35 min.", "r²SCAN+U single point with band energies, 4 runs (spin-polarised): from 7 s (24 atoms, 80 k-points, bands at 1 k-point) to 18 min (144 atoms, 12 k-points, bands at 17 k-points, cell with vacuum) on 16 vCPUs, summing to 36 min.", "r²SCAN+U single point with band energies (24 atoms, 32 k-points, bands at 1 k-point, spin-polarised): 26 s on 4 vCPUs (Intel Xeon).", "HSE06 single point with band energies, 2 runs (24 atoms, 32 k-points, bands at 4 k-points, spin-polarised): 2.0 to 2.1 min each on 16 vCPUs (Intel Xeon).", "PBEsol+U single point, 2 runs (24 atoms, 12 k-points, spin-polarised): 8 to 9 s each on 4 vCPUs (AMD EPYC).", "PBEsol+U search for the lowest filling of the orbitals (24 atoms, 12 k-points, spin-polarised, light settings): 60 s on 4 vCPUs (AMD EPYC).", "HSE06 single point, with its SCF unconverged, 4 runs (6 k-points, spin-polarised, cell with vacuum): from 19 min (72 atoms) to 3.2 h (96 atoms) on 32 vCPUs (Intel Xeon), summing to 5.7 h.", "HSE06 single point (48 atoms, 12 k-points, spin-polarised, cell with vacuum): 6.2 h on 16 vCPUs (Intel Xeon).", "Together these used 332 vCPU-hours.", "These runs were for 3 cuts of its faces together."]}}